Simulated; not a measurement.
{"formula": "Na2AgF4", "space_group": "P2_1/c", "property": "infrared spectrum", "method": {"name": "r²SCAN, from the harmonic vibrations at Γ and the Born charges, with those charges from Berry phases, and with the electronic permittivity in HSE06", "program": "dft", "known_error": "In our tests of r²SCAN on 200 measured infrared and Raman lines of 41 crystals, half of the frequencies were within 1.6% and nine in ten within 7%, soft ones worst, but no intensity was compared with a measurement; none of those tests was on a magnet."}, "notes": ["In our tests HSE06's electronic permittivity was 5% below the measured one in MnO, and 7 to 25% below PBEsol+U's in four oxides.", "By symmetry, the optical modes are 9Ag + 9Bg, seen in Raman spectra alone; and 11Au + 10Bu, seen in infrared spectra alone.", "Only a few kinds of bond are examined in naming a mode's motion, so it may also stretch others.", "The lines are at their harmonic, transverse frequencies. Stability away from Γ wasn't calculated. Intensities are areas, averaged over directions and for a mole of the formula as it's written. A relative one has the largest as 100, and is null where symmetry forbids the line. Brackets give the direction of the field that is absorbed. Only the main shares of the kinetic energy are given.", "The remaining notes are on the crystal's structure and ground state.", "r²SCAN can choose the wrong magnetic order, or give one to a crystal that really has none."], "caution": "The crystal's structure or ground state is in some doubt; see the notes after the results.", "structure": {"cell": {"a": 3.305, "b": 10.306, "c": 6.121, "beta": 114.6}, "sites": [["Na", "4e", 0.257, 0.1496, 0.5343], ["Ag", "2a", 0, 0, 0], ["F", "4e", 0.0243, 0.6716, 0.6857], ["F", "4e", 0.4277, 0.5607, 0.2053]], "relaxed_in": "r²SCAN", "starting_structure": "a calculated one from the Materials Project"}, "values": {"infrared_active_lines": 21, "strongest_line_cm-1": 409, "its_intensity_km_per_mol": 258, "total_intensity_km_per_mol": 1120, "highest_polar_longitudinal_frequency_cm-1": 496, "lines": [{"frequency_cm-1": 35, "symmetry": "Au (∥ b)", "relative_intensity": 0, "raman_active": false, "kinetic_energy": "Ag 56%, F 27%, Na 17%", "motion": "shifts AgF₄ groups"}, {"frequency_cm-1": 54, "symmetry": "Au (∥ b)", "relative_intensity": 2, "raman_active": false, "kinetic_energy": "Ag 56%, F 31%", "motion": "shifts AgF₄ groups"}, {"frequency_cm-1": 87, "symmetry": "Bu (⊥ b)", "relative_intensity": 3, "raman_active": false, "kinetic_energy": "Ag 77%, F 18%", "motion": "shifts AgF₄ groups"}, {"frequency_cm-1": 100, "symmetry": "Ag", "relative_intensity": null, "raman_active": true, "kinetic_energy": "F 54%, Na 46%"}, {"frequency_cm-1": 107, "symmetry": "Bg", "relative_intensity": null, "raman_active": true, "kinetic_energy": "F 55%, Na 45%"}, {"frequency_cm-1": 114, "symmetry": "Au (∥ b)", "relative_intensity": 2, "raman_active": false, "kinetic_energy": "Ag 40%, F 30%, Na 30%", "motion": "bends AgF₄ groups"}, {"frequency_cm-1": 120, "symmetry": "Bu (⊥ b)", "relative_intensity": 3, "raman_active": false, "kinetic_energy": "Ag 49%, F 28%, Na 23%"}, {"frequency_cm-1": 130, "symmetry": "Ag", "relative_intensity": null, "raman_active": true, "kinetic_energy": "F 54%, Na 46%"}, {"frequency_cm-1": 138, "symmetry": "Bu (⊥ b)", "relative_intensity": 6, "raman_active": false, "kinetic_energy": "Na 59%, F 38%"}, {"frequency_cm-1": 155, "symmetry": "Ag", "relative_intensity": null, "raman_active": true, "kinetic_energy": "F 93%", "motion": "turns AgF₄ groups"}, {"frequency_cm-1": 155, "symmetry": "Bg", "relative_intensity": null, "raman_active": true, "kinetic_energy": "F 75%, Na 25%", "motion": "turns AgF₄ groups"}, {"frequency_cm-1": 167, "symmetry": "Au (∥ b)", "relative_intensity": 10, "raman_active": false, "kinetic_energy": "Na 46%, F 28%, Ag 26%"}, {"frequency_cm-1": 168, "symmetry": "Bg", "relative_intensity": null, "raman_active": true, "kinetic_energy": "F 88%", "motion": "turns AgF₄ groups"}, {"frequency_cm-1": 182, "symmetry": "Au (∥ b)", "relative_intensity": 0, "raman_active": false, "kinetic_energy": "F 77%, Ag 16%", "motion": "bends AgF₄ groups"}, {"frequency_cm-1": 183, "symmetry": "Bu (⊥ b)", "relative_intensity": 7, "raman_active": false, "kinetic_energy": "F 84%", "motion": "bends AgF₄ groups"}, {"frequency_cm-1": 186, "symmetry": "Ag", "relative_intensity": null, "raman_active": true, "kinetic_energy": "F 66%, Na 34%"}, {"frequency_cm-1": 198, "symmetry": "Bg", "relative_intensity": null, "raman_active": true, "kinetic_energy": "F 57%, Na 43%"}, {"frequency_cm-1": 199, "symmetry": "Bu (⊥ b)", "relative_intensity": 13, "raman_active": false, "kinetic_energy": "Na 42%, F 42%, Ag 17%"}, {"frequency_cm-1": 215, "symmetry": "Au (∥ b)", "relative_intensity": 23, "raman_active": false, "kinetic_energy": "F 82%", "motion": "bends AgF₄ groups"}, {"frequency_cm-1": 217, "symmetry": "Ag", "relative_intensity": null, "raman_active": true, "kinetic_energy": "Na 70%, F 30%"}, {"frequency_cm-1": 223, "symmetry": "Bu (⊥ b)", "relative_intensity": 28, "raman_active": false, "kinetic_energy": "F 59%, Na 39%"}, {"frequency_cm-1": 235, "symmetry": "Bg", "relative_intensity": null, "raman_active": true, "kinetic_energy": "Na 96%"}, {"frequency_cm-1": 238, "symmetry": "Au (∥ b)", "relative_intensity": 7, "raman_active": false, "kinetic_energy": "Na 53%, F 46%"}, {"frequency_cm-1": 239, "symmetry": "Ag", "relative_intensity": null, "raman_active": true, "kinetic_energy": "Na 57%, F 43%"}, {"frequency_cm-1": 243, "symmetry": "Bg", "relative_intensity": null, "raman_active": true, "kinetic_energy": "F 54%, Na 46%"}, {"frequency_cm-1": 248, "symmetry": "Bu (⊥ b)", "relative_intensity": 63, "raman_active": false, "kinetic_energy": "F 51%, Na 46%"}, {"frequency_cm-1": 250, "symmetry": "Au (∥ b)", "relative_intensity": 1, "raman_active": false, "kinetic_energy": "Na 83%"}, {"frequency_cm-1": 281, "symmetry": "Bg", "relative_intensity": null, "raman_active": true, "kinetic_energy": "F 82%, Na 18%"}, {"frequency_cm-1": 284, "symmetry": "Ag", "relative_intensity": null, "raman_active": true, "kinetic_energy": "F 62%, Na 38%"}, {"frequency_cm-1": 286, "symmetry": "Au (∥ b)", "relative_intensity": 16, "raman_active": false, "kinetic_energy": "F 78%, Na 16%", "motion": "bends AgF₄ groups"}, {"frequency_cm-1": 293, "symmetry": "Bu (⊥ b)", "relative_intensity": 55, "raman_active": false, "kinetic_energy": "F 61%, Na 37%"}, {"frequency_cm-1": 328, "symmetry": "Ag", "relative_intensity": null, "raman_active": true, "kinetic_energy": "F 99%", "motion": "stretches Ag–F antisymmetrically"}, {"frequency_cm-1": 367, "symmetry": "Bg", "relative_intensity": null, "raman_active": true, "kinetic_energy": "F 89%", "motion": "stretches Ag–F antisymmetrically"}, {"frequency_cm-1": 409, "symmetry": "Bu (⊥ b)", "relative_intensity": 100, "raman_active": false, "kinetic_energy": "F 76%, Ag 24%", "motion": "stretches Ag–F antisymmetrically"}, {"frequency_cm-1": 410, "symmetry": "Au (∥ b)", "relative_intensity": 64, "raman_active": false, "kinetic_energy": "F 78%, Ag 22%", "motion": "stretches Ag–F antisymmetrically"}, {"frequency_cm-1": 424, "symmetry": "Au (∥ b)", "relative_intensity": 19, "raman_active": false, "kinetic_energy": "F 76%, Ag 23%", "motion": "stretches Ag–F antisymmetrically"}, {"frequency_cm-1": 429, "symmetry": "Ag", "relative_intensity": null, "raman_active": true, "kinetic_energy": "F 99%", "motion": "stretches Ag–F symmetrically"}, {"frequency_cm-1": 438, "symmetry": "Bg", "relative_intensity": null, "raman_active": true, "kinetic_energy": "F 95%", "motion": "stretches Ag–F symmetrically"}, {"frequency_cm-1": 461, "symmetry": "Bu (⊥ b)", "relative_intensity": 13, "raman_active": false, "kinetic_energy": "F 77%, Ag 22%", "motion": "stretches Ag–F antisymmetrically"}]}, "ground_state": {"method": "r²SCAN", "program": "dft", "energy_above_hull_meV_per_atom": 0, "magnetic_order": "antiferromagnetic"}, "notes_on_the_results": {"notes": ["The Born charges, as means over directions and each element's atoms, are 1.11 for Na, 1.83 for Ag and −1.01 for F. A line's dipole needn't follow from the mean Born charges, since their principal values run from 1.30 to 2.18 for Ag and from −1.52 to −0.63 for F.", "The remaining notes are on the crystal's structure and ground state.", "Without a U, the gap in r²SCAN of a compound with moments on an open d shell can be several times too narrow."]}, "run_times": {"this_property": ["r²SCAN finite-difference Γ-point phonons with their ground state (28 atoms, 60 k-points, spin-polarised): 11 min on 16 vCPUs (Intel Xeon).", "r²SCAN single point with Berry-phase polarisation, 22 runs (28 atoms, 144 k-points, spin-polarised): 36 s to 2.4 min each on 16 vCPUs, summing to 42 min.", "HSE06 single point (28 atoms, 24 k-points, spin-polarised): 26 s on 16 vCPUs (AMD EPYC).", "HSE06 DFPT permittivity and Born charges with their ground state (28 atoms, 24 k-points, further k-points of its own for the field's response, spin-polarised): 13 min on 32 vCPUs (Intel Xeon).", "Together these used 22 vCPU-hours."]}}